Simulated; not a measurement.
{"formula": "Rb3V2Br9", "space_group": "P6_3/mmc", "property": "phonon spectrum", "method": {"name": "harmonic phonons by finite displacements in r²SCAN+U+rVV10", "program": "The DFT code for the forces and phonopy 4.13 for the interpolation, with our own scripts for the force constants and sums", "known_error": "In our tests of r²SCAN on magnetic insulators, mostly with a U, the highest optical frequency at Γ, without any longitudinal shift, was typically 1% from the measured one and at worst 35% (17 crystals), and the entropy, which lacks the spins' part, up to 22% too low (4)."}, "notes": ["The force constants are from frozen waves at 4 distinct wavevectors, on a superlattice that is at least 14 Å across.", "The LO–TO splitting is from Born charges and ε∞ found by perturbation theory with PBEsol+U, on the crystal as relaxed in PBEsol+U, with a U of 2.4 eV on V, so the longitudinal modes and the highest frequency are less sure than the rest.", "The optical frequencies at Γ are without the shift of the longitudinal modes.", "The sums over the modes are given whether or not the crystal survives to each temperature, and leave out anharmonicity, thermal expansion and the spins' part.", "An instability between the calculated wavevectors could be missed, as could a weak one to a uniform strain.", "The Debye temperature is that of a Debye spectrum with the same mean frequency, and can lie far from the usual one, which rests on the sound waves.", "The dispersion's lines are in the reciprocal axes of the conventional cell, and run from Γ up to the wave that doubles the primitive cell. A point with * is interpolated, which is least sure for the lowest branches, and can make a real mode imaginary. At ζ = 0 the longitudinal modes have their shift for that direction.", "The remaining notes are on the crystal's structure and ground state.", "In our tests on five chlorides and bromides, the gap in r²SCAN with a U was up to 1.5 eV too narrow.", "r²SCAN+U+rVV10 can choose the wrong magnetic order, or give one to a crystal that really has none."], "caution": "Some of these results are doubtful; see the notes after them.", "values": {"has_imaginary_modes": null, "highest_frequency_cm-1": 299, "optical_frequencies_at_gamma_cm-1": [16, 16, 19, 19, 23, 24, 24, 34, 39, 45, 45, 46, 46, 49, 52, 52, 52, 52, 54, 55, 56, 57, 57, 57, 57, 57, 57, 58, 60, 61, 61, 62, 62, 77, 77, 81, 82, 83, 83, 89, 90, 90, 92, 94, 94, 107, 107, 110, 110, 116, 116, 116, 116, 116, 117, 119, 119, 120, 120, 136, 136, 137, 138, 139, 139, 166, 173, 177, 178, 247, 256, 256, 262, 262, 270, 270, 276, 276, 276, 287, 288], "highest_longitudinal_frequency_at_gamma_cm-1": 299, "frequencies_at_zone_boundary_cm-1": {"A": [8, 8, 8, 8, 23, 23, 23, 23, 25, 25, 28, 28, 46, 46, 46, 46, 52, 52, 52, 52, 53, 53, 54, 54, 56, 56, 58, 58, 58, 58, 61, 61, 61, 61, 69, 69, 79, 79, 79, 79, 81, 81, 90, 90, 93, 93, 93, 93, 108, 108, 108, 108, 116, 116, 116, 116, 117, 117, 120, 120, 120, 120, 137, 137, 138, 138, 138, 138, 172, 172, 178, 178, 259, 259, 259, 259, 273, 273, 273, 273, 276, 276, 288, 288], "M": [22, 27, 28, 31, 33, 35, 39, 40, 42, 43, 44, 46, 47, 49, 50, 51, 53, 54, 54, 55, 56, 57, 57, 58, 59, 60, 61, 61, 61, 61, 62, 65, 68, 68, 69, 69, 73, 79, 82, 83, 84, 85, 86, 86, 88, 90, 94, 97, 104, 107, 109, 110, 110, 112, 114, 115, 116, 117, 119, 119, 121, 122, 130, 131, 134, 138, 147, 151, 163, 165, 171, 171, 238, 244, 251, 259, 261, 263, 272, 273, 273, 277, 281, 299], "L": [25, 25, 27, 27, 36, 36, 38, 38, 42, 42, 48, 48, 50, 50, 50, 50, 52, 52, 54, 54, 56, 56, 57, 57, 58, 58, 60, 60, 61, 61, 65, 65, 69, 69, 69, 69, 77, 77, 79, 79, 86, 86, 88, 88, 88, 88, 95, 95, 106, 106, 109, 109, 111, 111, 114, 114, 116, 116, 119, 119, 121, 121, 131, 131, 136, 136, 150, 150, 164, 164, 171, 171, 241, 241, 254, 254, 266, 266, 270, 270, 273, 273, 293, 293]}, "dispersion_cm-1": {"(ζ, 0, 0)": {"ζ = 0": [0, 0, 0, 16, 16, 19, 19, 23, 24, 24, 34, 39, 45, 46, 46, 46, 49, 52, 52, 52, 52, 54, 55, 56, 57, 57, 57, 57, 57, 57, 58, 60, 61, 62, 62, 73, 77, 77, 81, 82, 83, 83, 89, 90, 92, 92, 94, 94, 107, 107, 110, 110, 115, 115, 116, 116, 117, 117, 119, 119, 120, 120, 136, 136, 137, 138, 139, 139, 166, 173, 177, 178, 247, 256, 256, 262, 262, 270, 270, 276, 276, 287, 288, 299], "ζ = 1/4*": [12, 18, 22, 26, 31, 32, 32, 35, 36, 36, 39, 40, 45, 47, 50, 50, 51, 52, 52, 53, 53, 53, 54, 55, 56, 57, 57, 58, 59, 61, 61, 62, 63, 63, 66, 73, 75, 79, 83, 84, 84, 84, 86, 88, 88, 92, 94, 96, 106, 108, 109, 111, 113, 114, 115, 116, 116, 117, 119, 119, 120, 121, 132, 134, 135, 139, 143, 146, 164, 169, 174, 175, 242, 253, 254, 259, 261, 266, 274, 275, 275, 281, 282, 299], "ζ = 1/2": [22, 27, 28, 31, 33, 35, 39, 40, 42, 43, 44, 46, 47, 49, 50, 51, 53, 54, 54, 55, 56, 57, 57, 58, 59, 60, 61, 61, 61, 61, 62, 65, 68, 68, 69, 69, 73, 79, 82, 83, 84, 85, 86, 86, 88, 90, 94, 97, 104, 107, 109, 110, 110, 112, 114, 115, 116, 117, 119, 119, 121, 122, 130, 131, 134, 138, 147, 151, 163, 165, 171, 171, 238, 244, 251, 259, 261, 263, 272, 273, 273, 277, 281, 299]}, "(ζ, ζ, 0)": {"ζ = 0": [0, 0, 0, 16, 16, 19, 19, 23, 24, 24, 34, 39, 45, 46, 46, 46, 49, 52, 52, 52, 52, 54, 55, 56, 57, 57, 57, 57, 57, 57, 58, 60, 61, 62, 62, 73, 77, 77, 81, 82, 83, 83, 89, 90, 92, 92, 94, 94, 107, 107, 110, 110, 115, 115, 116, 116, 117, 117, 119, 119, 120, 120, 136, 136, 137, 138, 139, 139, 166, 173, 177, 178, 247, 256, 256, 262, 262, 270, 270, 276, 276, 287, 288, 299], "ζ = 1/3*": [28, 28, 33, 38, 38, 40, 42, 44, 44, 46, 46, 47, 47, 49, 49, 49, 52, 52, 53, 55, 55, 58, 58, 58, 59, 59, 60, 60, 61, 64, 64, 66, 67, 67, 67, 67, 75, 79, 79, 83, 84, 84, 87, 88, 88, 90, 94, 94, 107, 107, 110, 111, 111, 112, 113, 114, 114, 114, 119, 120, 121, 121, 129, 129, 140, 144, 144, 145, 163, 163, 170, 170, 239, 239, 257, 258, 258, 271, 271, 271, 274, 277, 277, 293], "ζ = 1/2": [22, 27, 28, 31, 33, 35, 39, 40, 42, 43, 44, 46, 47, 49, 50, 51, 53, 54, 54, 55, 56, 57, 57, 58, 59, 60, 61, 61, 61, 61, 62, 65, 68, 68, 69, 69, 73, 79, 82, 83, 84, 85, 86, 86, 88, 90, 94, 97, 104, 107, 109, 110, 110, 112, 114, 115, 116, 117, 119, 119, 121, 122, 130, 131, 134, 138, 147, 151, 163, 165, 171, 171, 238, 244, 251, 259, 261, 263, 272, 273, 273, 277, 281, 299]}, "(0, 0, ζ)": {"ζ = 0": [0, 0, 0, 16, 16, 19, 19, 23, 24, 24, 34, 39, 45, 45, 46, 46, 49, 52, 52, 52, 52, 54, 55, 56, 57, 57, 57, 57, 57, 57, 60, 61, 61, 62, 62, 73, 77, 77, 81, 82, 83, 83, 89, 90, 90, 92, 94, 94, 107, 107, 110, 110, 115, 115, 116, 116, 117, 117, 119, 119, 120, 120, 136, 136, 137, 138, 139, 139, 170, 173, 177, 178, 256, 256, 262, 262, 270, 270, 273, 276, 276, 276, 287, 288], "ζ = 1/4*": [4, 4, 13, 13, 13, 21, 21, 23, 23, 24, 32, 35, 46, 46, 46, 46, 50, 52, 52, 52, 52, 54, 55, 55, 56, 56, 57, 57, 58, 58, 61, 61, 62, 62, 64, 72, 78, 78, 81, 81, 81, 82, 90, 91, 91, 91, 94, 94, 108, 108, 110, 110, 116, 116, 116, 116, 117, 117, 119, 119, 120, 120, 137, 137, 137, 138, 139, 139, 171, 173, 177, 178, 257, 257, 261, 261, 271, 271, 274, 275, 275, 277, 287, 288], "ζ = 1/2": [8, 8, 8, 8, 23, 23, 23, 23, 25, 25, 28, 28, 46, 46, 46, 46, 52, 52, 52, 52, 53, 53, 54, 54, 56, 56, 58, 58, 58, 58, 61, 61, 61, 61, 69, 69, 79, 79, 79, 79, 81, 81, 90, 90, 93, 93, 93, 93, 108, 108, 108, 108, 116, 116, 116, 116, 117, 117, 120, 120, 120, 120, 137, 137, 138, 138, 138, 138, 172, 172, 178, 178, 259, 259, 259, 259, 273, 273, 273, 273, 276, 276, 288, 288]}}, "density_of_states": {"bin_width_cm-1": 20, "percent_of_modes": [1, 9, 23, 12, 11, 14, 7, 2, 5, 0, 0, 0, 4, 7, 3]}, "mean_frequency_cm-1": 109, "mean_frequency_by_element_cm-1": {"Rb": 55, "V": 220, "Br": 101}, "debye_temperature_of_the_mean_frequency_K": 208, "widest_gap_cm-1": 60, "branch_groups": [{"branches": 48, "range_cm-1": [0, 97], "kinetic_energy_percent": {"Br": 60, "Rb": 37}}, {"branches": 14, "range_cm-1": [104, 122], "kinetic_energy_percent": {"Br": 92}}, {"branches": 6, "range_cm-1": [129, 151], "kinetic_energy_percent": {"Br": 92}}, {"branches": 4, "range_cm-1": [163, 178], "kinetic_energy_percent": {"Br": 90}}, {"branches": 12, "range_cm-1": [238, 299], "kinetic_energy_percent": {"V": 73, "Br": 27}}], "zero_point_energy_meV_per_atom": 20.2, "vibrational_free_energy_meV_per_atom": {"50 K": 18, "100 K": 9, "200 K": -22, "298 K": -65, "600 K": -242, "1000 K": -536}, "vibrational_entropy_J_per_K_mol_atoms": {"50 K": 10.5, "100 K": 22.3, "200 K": 37.4, "298 K": 46.9, "600 K": 64.1, "1000 K": 76.8}, "isochoric_heat_capacity_J_per_K_mol_atoms": {"50 K": 13.9, "100 K": 19.9, "200 K": 23.3, "298 K": 24.1, "600 K": 24.7, "1000 K": 24.9}, "isochoric_specific_heat_at_298_K_J_per_g_K": 0.314, "mean_on_site_force_constant_N_per_m": {"Rb": 17, "V": 166, "Br": 64}, "rms_displacement_along_one_axis_at_298_K_Å": null, "rms_displacement_along_one_axis_at_0_K_Å": null, "rms_displacement_by_axis_at_298_K_Å": null}, "structure": {"cell": {"a": 7.358, "c": 18.409}, "sites": [["Rb", "2b", 0, 0, 0.25], ["Rb", "4f", "1/3", "2/3", 0.0733], ["V", "4f", "1/3", "2/3", 0.6572], ["Br", "6h", 0.5072, 0.0144, 0.25], ["Br", "12k", 0.1688, 0.3376, 0.5874]], "relaxed_in": "r²SCAN+U+rVV10 (U = 1 eV on V)", "starting_structure": "a calculated one from the Materials Project"}, "ground_state": {"method": "r²SCAN+U+rVV10", "program": "dft", "energy_above_hull_meV_per_atom": 0, "magnetic_order": "ferromagnetic", "kind_of_order_is_decided_in_this_method": false}, "notes_on_the_results": {"notes": ["The mode of 8 cm⁻¹ at A is within the calculation's noise of zero, and so might be imaginary.", "The zone's boundary is listed only where a wave doubles the cell. The softest mode there has 68% of its kinetic energy on Br and 24% on Rb, and moves the atoms mostly perpendicular to c.", "A mode at Γ or on the zone's boundary is too soft, beside the calculation's noise, to be sure of its frequency or that it's real, so the displacements are unsettled and may be far off, and the sums at 50 to 200 K are less sure than the rest.", "The forces are those of its calculated ferromagnetic order at 0 K.", "The remaining notes are on the crystal's structure and ground state.", "The magnetic order is undecided, since the lowest states are too close to rank with confidence.", "The gap depends on the order: in r²SCAN+U+rVV10 and on the same k-points, another state, with opposed spins and no net moment, has a gap that is 0.22 eV wider."]}, "run_times": {"this_property": ["r²SCAN+U+rVV10 single point, 13 runs (28 atoms, 144 k-points, spin-polarised): 44 s to 6.8 min each on 16 vCPUs (AMD EPYC), summing to 61 min.", "r²SCAN+U+rVV10 single point, 32 runs (56 atoms, 72 k-points, spin-polarised): 5.1 to 8.6 min each on 32 vCPUs (AMD EPYC), summing to 3.4 h.", "PBEsol+U single point, 2 runs (28 atoms, 18 k-points, spin-polarised): 31 to 34 s each on 4 vCPUs (AMD EPYC).", "PBEsol+U single point, 2 runs (28 atoms, spin-polarised): 18 s (50 k-points) and 19 s (72 k-points) on 16 vCPUs (AMD EPYC).", "PBEsol+U search for the lowest filling of the orbitals (28 atoms, 4 k-points, spin-polarised, light settings): 71 s on 4 vCPUs (AMD EPYC).", "PBEsol+U relaxation (28 atoms, 32 k-points, spin-polarised, 6 steps): 25 s on 16 vCPUs (AMD EPYC).", "PBEsol+U single point with band energies, 2 runs (28 atoms, 50 k-points, spin-polarised): 31 s (bands at 18 k-points) and 34 s (bands at 39 k-points) on 16 vCPUs (AMD EPYC).", "PBEsol+U DFPT permittivity and Born charges with their ground state (28 atoms, 50 k-points, 72-point k-mesh for the field's response in a reduced basis, spin-polarised): 9.2 min on 16 vCPUs (AMD EPYC).", "phonopy, phonon spectrum and thermal properties from given force constants (28 atoms): 7 s on 4 vCPUs (Intel Xeon).", "phonopy, phonon density of states from given force constants (28 atoms): 2 s on 4 vCPUs (Intel Xeon).", "phonopy, phonon dispersion from given force constants (28 atoms): 2 s on 4 vCPUs (Intel Xeon).", "Together these used 129 vCPU-hours."]}}